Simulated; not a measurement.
{"formula": "MgZn4Al", "space_group": "F-43m", "property": "plasma frequency and Fermi velocity", "method": {"name": "r²SCAN", "program": "The DFT code and BoltzTraP2 26.3.1", "known_error": "In our tests on 28 metals, its plasma frequencies missed the measured ones by 13% in the median and were mostly too high, most of all in the magnets Fe and FeSn, at 1.7 and 2.6 times the measured."}, "notes": ["BoltzTraP2 interpolated the bands from 511 irreducible k-points. The sums over the Fermi surface are at 300 K, without spin–orbit coupling. The plasma frequency is Drude's, unscreened. All electrons are taken to have one mean free path λ, which isn't calculated. Correlations that make electrons heavier are left out."], "values": {"plasma_frequency_eV": 7.99, "rms_fermi_velocity_1e5_m_per_s": 10.5, "resistivity_times_mean_free_path_1e-16_ohm_m2": 8.6}, "structure": {"cell": {"a": 7.22}, "sites": [["Mg", "4a", 0, 0, 0], ["Zn", "16e", 0.6252, 0.6252, 0.6252], ["Al", "4c", 0.25, 0.25, 0.25]], "relaxed_in": "r²SCAN", "starting_structure": "a calculated one from the Alexandria database"}, "ground_state": {"method": "r²SCAN", "program": "dft", "energy_above_hull_meV_per_atom": 84, "magnetic_order": "none"}, "notes_on_the_results": {"notes": ["On their own k-mesh, these sums have 0.35 states per eV and atom at the Fermi level."]}, "run_times": {"this_property": ["r²SCAN single point with band energies, 6 runs (6 atoms, 8×8×8 k-mesh): from 7 s (bands at 35 k-points) to 20 s (bands at 320 k-points) on 4 vCPUs, summing to 81 s.", "r²SCAN single point with band energies (6 atoms, 8×8×8 k-mesh, bands at 511 k-points): 10 s on 16 vCPUs (AMD EPYC).", "BoltzTraP2, band interpolation and Boltzmann transport, 4 runs (6 atoms): from 13 s (5 bands, 35 irreducible k-points) to 20 s (6 bands, 511 irreducible k-points) on 4 vCPUs (AMD EPYC), summing to 66 s.", "Together these used 12 vCPU-minutes."]}}